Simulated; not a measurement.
{"formula": "BaZrO3", "space_group": "Pm-3m", "property": "core-level binding energy in X-ray photoemission", "of": {"line": "Zr 3d5/2"}, "method": {"name": "HSE06 without the valence electrons' spin–orbit coupling, with a core electron taken out of one atom in a supercell of 40 atoms, and the valence electrons relaxed (ΔSCF)", "program": "dft", "known_error": "In our tests without moments, this calculation in HSE06 put 15 measured lines of elements past Ti too low by 0.4 to 2.8 eV, so only differences between one element's crystals should be set against measurements."}, "notes": ["The hole leaves the supercell charged. The DFT code adds 0.54 eV for its periodic images, with the electrons' permittivity of 4.5 that it gives in r²SCAN.", "Counted from the valence band's top, an energy tells as much of that top as of the atom's charge, and a spectrum that is counted from the Fermi level would lie higher.", "The energies are the calculation's own, with no measured line to set their scale. In the supercell, the DFT code's search for a lower state of the electrons was off. Satellites, vibrations and surfaces are left out.", "The remaining notes are on the crystal's structure and ground state.", "The gap in r²SCAN is typically 20 to 30% too narrow, by our tests."], "values": {"binding_energy_from_the_valence_band_top_eV": 177.64, "counted_from": "the valence band's top"}, "structure": {"cell": {"a": 4.205}, "sites": [["Ba", "1a", 0, 0, 0], ["Zr", "1b", 0.5, 0.5, 0.5], ["O", "3c", 0, 0.5, 0.5]], "relaxed_in": "r²SCAN", "starting_structure": "a measured one from the Crystallography Open Database"}, "ground_state": {"method": "r²SCAN", "program": "dft", "energy_above_hull_meV_per_atom": 0, "magnetic_order": "none"}, "notes_on_the_results": {"notes": ["The same calculation in plain r²SCAN gives 179.48 eV. Part of that difference is the core's own, and alike in all of the element's crystals."]}, "run_times": {"this_property": ["HSE06 single point (5 atoms, 4×4×4 k-mesh): 7 s on 16 vCPUs (AMD EPYC).", "r²SCAN DFPT permittivity and Born charges with their ground state (5 atoms, 128 k-points, 128-point k-mesh for the density and further k-points of its own for the field's response): 9 s on 4 vCPUs (Intel Xeon).", "pydefect, image-charge correction: 2 s on 4 vCPUs (AMD EPYC).", "HSE06 ΔSCF core-level binding energy from a ground state and a spin-polarised core-hole run (40 atoms, 2×2×2 k-mesh): 3.8 min on 16 vCPUs (AMD EPYC).", "r²SCAN single point (5 atoms, 4×4×4 k-mesh): 9 s on 4 vCPUs (Intel Xeon).", "r²SCAN ΔSCF core-level binding energy from a ground state and a spin-polarised core-hole run (40 atoms, 2×2×2 k-mesh): 19 s on 16 vCPUs (AMD EPYC).", "Together these used 68 vCPU-minutes."]}}